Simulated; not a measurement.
{"fragment": "AlH(acac)", "formula": "AlC5H8O2", "abbreviations": {"acac": "acetylacetonate, C5H7O2"}, "face": "η₂-CuAl(001)", "about": "Part of a network of reactions for the thermal atomic layer deposition of CuAl on itself. The slab was cut from the crystal at rev-vdW-DF2's lattice (a = 12.064, b = 4.085, c = 6.914 Å), and is 11.3 Å thick, with its lowest 70% of atoms held and Al and Cu outermost. That cell is monoclinic, with β = 124.9°. In rev-vdW-DF2 it had the lowest surface energy of 43 endings of 6 low-index faces that aren't polar, each in its smallest cell, at chemical potentials midway between those of the film's equilibria with its two neighbouring solids. In rev-vdW-DF2's tests of this slab with Cl, CO and an adatom, a finer k-mesh than the energies' moved an energy of adsorption by up to 0.02 eV (1.6%), a wider cell (where the site was the same) by 0.01 eV (1.1%), and more held layers by 0.05 eV (3.6%), where the percentages are of those energies' mean size. The film is taken to be this form of the crystal, though it may grow in another, or be amorphous.", "method": "Plane-wave PAW DFT. rev-vdW-DF2 made the structures and vibrations, from starts that learned potentials proposed, and r²SCAN+rVV10, optB88-vdW and RPBE are single points on those structures. optB88-vdW is close kin to rev-vdW-DF2, so their agreement shows little, and RPBE has no dispersion, so it binds large fragments too weakly. A star marks what is adsorbed. Each fragment is alone in its cell on a clean face, where a film that grows is crowded and rough. Energies are electronic, with no zero-point energy unless they say so. The slab is Al60Cu55, with its lowest 80 atoms held, in a cell of 1.23 nm² by 30 Å, with a dipole correction. Its k-mesh is 2×2 shifted for structures and 3×3 shifted for energies, which are extrapolated from a Gaussian smearing of 0.2 eV. Each energy had a search for lower electronic states. rev-vdW-DF2's also tested for a magnet, and the other methods have spin only where it found one. Free molecules and solids were relaxed in rev-vdW-DF2 too, in cells and meshes of their own, and each method has one cutoff for them and the slab. Atoms count as bonded within 1.22 times the sum of their covalent radii plus 0.1 Å, and hollows of different stacking aren't told apart. Wavenumbers are with the slab held still, so by the reduced mass the stretch of a bond to one of its atoms is too low, by up to about half where that atom is much the lighter.", "search": "The learned potential PET-MAD relaxed 112 starts, which were made by docking it at random sites. It then tried 96 changes to the lowest. Another learned potential relaxed 144 more starts. DFT relaxed 5 of the proposed structures.", "known_errors": ["Against 9 binding energies of H, O and small molecules on Ru, Rh and Ir, derived from measurements, the mean absolute error was 0.33 eV (29% of the mean size) in rev-vdW-DF2, 0.49 (43%) in r²SCAN+rVV10, 0.33 (29%) in optB88-vdW and 0.29 (25%) in RPBE. In rev-vdW-DF2, all of them were too strong. RPBE's error is mostly that of NH₃ and two alkanes, which it binds too weakly or not at all. In rev-vdW-DF2, 7 differences between them of over 0.2 eV (0.61 on average) were 25% off, and 100% had the right sign. So rev-vdW-DF2 missed our pass mark (0.2 eV and 25%, with differences under 50% off and 85% right in sign). Trends between faces are barely tested. No measured case had a halogen, a precursor or a large ligand, or was on Mo or a compound.", "In all 26 whole reactions that were checked against tabulated enthalpies (of metal halides, carbonyls and RuO₄), all four methods put the way from the gaseous precursor to the film too far uphill, by a mean 1.6 to 1.9 eV a molecule (47% to 57% of the mean size). Their spread doesn't show this error, and how it's shared among the steps is unknown.", "A random 75 early fragments were searched again, about three times as hard and from another seed. In rev-vdW-DF2 that found a state over 0.1 eV lower (3% of a mean formation energy) in 6 of them, by at most 0.8 eV. The larger ones among them had had about 50 to 65 starts on PET-MAD, where later ones have 112."], "first_starts_that_became_something_else_on_PET-MAD": {"Al(acac)* + H*": 7, "AlH(cyclo[C(CH3)(O)C(CH3)(O)CH])*": 1}, "formation_energy_eV": {"reaction": "Al(solid) + 5 CH4(g) + 2 H2O(g) → AlH(acac)* + 8 H2(g)", "rev-vdW-DF2": 1.8, "r²SCAN+rVV10": 2.34, "optB88-vdW": 1.31, "RPBE": 4.21, "range": "2.90 eV, 120% of their mean size (1.03 eV without RPBE)", "signs": "agree"}, "in_rev-vdW-DF2": {"bonded": "Al to 2 Al and 1 Cu; C to 1 Al; O to 1 Al (×2)", "bonds_to_the_slab_Å": {"Al1–Cu(s)": [2.4], "Al1–Al(s)": [2.86, 2.89], "C6–Al(s)": [2.11], "O7–Al(s)": [1.91], "O15–Al(s)": [1.88]}, "own_bonds_Å": {"C2–C6": 1.52, "Al1–O7": 1.86, "C6–O7": 1.5, "C6–C8": 1.49, "C8–C10": 1.35, "C10–C11": 1.49, "Al1–O15": 1.88, "C10–O15": 1.4, "Al1–H16": 1.59}, "bader_charge_e": -1.07, "bader_charges_e": {"Al1": 2.18, "C2": 0.03, "C6": -0.13, "O7": -1.42, "C8": -0.05, "C10": 0.4, "C11": 0.04, "O15": -1.47}, "work_function_eV": {"clean": 4.09, "with_it": 4.0}, "d_band_centre_of_the_bonded_atoms_when_clean_eV": -3.45, "largest_move_of_a_slab_atom_Å": 0.46, "poses_and_their_eV_above_it_on_the_structures_mesh": [["Al to 2 Al and 1 Cu; C to 1 Al; O to 1 Al (×2)", 0.0], ["Al to 1 Al and 1 Cu; C to 1 Al; O to 1 Al (×2)", 0.11], ["Al to 3 Al and 2 Cu; C to 1 Al; O to 1 Al (×2); H to 1 Al", 0.4], ["Al to 3 Al and 2 Cu; O to 1 Al (×2); C to 1 Al and 1 Cu; H to 1 Al", 0.71], ["Al to 3 Al and 2 Cu; O to 1 Al; H to 1 Al", 0.89]], "structure_Å": "Al1 0.00 0.00 2.14; C2 0.26 3.97 2.79; H3 1.02 4.76 2.94; H4 -0.14 3.67 3.78; H5 -0.56 4.41 2.21; C6 0.85 2.77 2.07; O7 -0.28 1.81 1.87; C8 2.00 2.20 2.83; H9 2.52 2.92 3.47; C10 2.52 0.97 2.75; C11 3.73 0.44 3.45; H12 4.44 0.03 2.71; H13 4.23 1.23 4.02; H14 3.46 -0.38 4.13; O15 1.87 0.01 1.96; H16 -0.41 -0.54 3.58; Cu(s) -0.46 -0.68 -0.11; Al(s) 2.05 -0.42 0.14; Al(s) -1.28 1.72 0.25; Al(s) 1.74 3.21 0.20"}, "run_times": ["a search for a fragment's poses with the learned potential PET-MAD (131 atoms): 1,230 s on 16 vCPUs (Intel Xeon).", "relaxations with a learned potential, and not DFT (131 atoms): 32 s on one shared H100.", "rev-vdW-DF2 relaxation of a slab, 6 runs (115 to 131 atoms): 109 to 369 s each on 16 vCPUs (AMD EPYC, Intel Xeon).", "rev-vdW-DF2 single point on a slab, with a search for lower electronic states, 3 runs (115 to 131 atoms): 36 to 522 s each on 16 vCPUs (AMD EPYC).", "r²SCAN+rVV10 single point on a slab, with a search for lower electronic states, 2 runs (115 to 131 atoms): 228 to 354 s each on 16 vCPUs (AMD EPYC).", "optB88-vdW single point on a slab, with a search for lower electronic states, 2 runs (115 to 131 atoms): 135 to 293 s each on 16 vCPUs (Intel Xeon).", "RPBE single point on a slab, with a search for lower electronic states, 2 runs (115 to 131 atoms): 85 to 133 s each on 16 vCPUs (AMD EPYC, Intel Xeon).", "rev-vdW-DF2 force constants of an adsorbate by finite differences in the DFT code, 3 runs (131 atoms): 983 to 2,053 s each on 16 vCPUs (Intel Xeon)."]}